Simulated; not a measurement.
{"formula": "Ca4MgS5", "space_group": "Immm", "property": "band gap under pressure", "method": {"name": "r²SCAN, from cells of slightly less and more volume with the shape and atoms relaxed, at 0 K", "program": "dft", "known_error": "In our tests of r²SCAN on nine mostly stiff crystals without moments, the gap's dE/d ln V was on average 1.0 eV from the measured one and its dE/dP 7 meV per GPa, though a soft crystal's error per GPa can be many times that."}, "notes": ["The remaining notes are on the crystal's structure and ground state.", "The gap in r²SCAN is typically 20 to 30% too narrow, by our tests."], "values": {"gap_slope_with_pressure_meV_per_GPa": -36.2, "gap_slope_with_log_volume_eV": 2.32, "least_direct_gap_slope_with_log_volume_eV": 1.91, "hydrostatic_bulk_modulus_GPa": 64.0}, "structure": {"cell": {"a": 3.95, "b": 5.636, "c": 19.79}, "sites": [["Ca", "4i", 0, 0, 0.1969], ["Ca", "4i", 0, 0, 0.4019], ["Mg", "2a", 0, 0, 0], ["S", "2d", 0.5, 0, 0.5], ["S", "4j", 0.5, 0, 0.0919], ["S", "4j", 0.5, 0, 0.2992]], "relaxed_in": "r²SCAN", "starting_structure": "a calculated one from the Alexandria database"}, "ground_state": {"method": "r²SCAN", "program": "dft", "energy_above_hull_meV_per_atom": 28, "band_gap_eV": 2.92, "magnetic_order": "none"}, "notes_on_the_results": {"notes": ["With 2% less and more volume (steps of 0.02 in ln V), and the shape and atoms relaxed, the pressure changes by +1.33 and −1.23 GPa, which is a bulk modulus of 64.0 GPa. Each 1% of volume changes a by 0.33%, b by 0.35% and c by 0.33%.", "The r²SCAN gap changes by −48 meV when squeezed and by +45 meV when stretched, so dE/d ln V is 2.32 eV and dE/dP is −36.2 meV per GPa.", "The least direct gap changes by −40 meV when squeezed and by +37 meV when stretched, so its dE/d ln V is 1.91 eV and its dE/dP is −29.9 meV per GPa."]}, "run_times": {"this_property": ["r²SCAN relaxation in a fixed cell, 6 runs (10 atoms, 240 k-points): from 9 s (2 steps) to 12 s (3 steps) on 16 vCPUs (AMD EPYC), summing to 59 s.", "r²SCAN single point with band energies, 3 runs (10 atoms, 40 k-points): from 11 s (bands at 39 k-points) to 12 s (bands at 40 k-points) on 4 vCPUs (AMD EPYC), summing to 34 s.", "Together these used 18 vCPU-minutes."]}}